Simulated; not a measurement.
{"formula": "FePd12In3", "space_group": "P4/mmm", "property": "Bader charges", "method": {"name": "r²SCAN, with Bader's analysis of the density", "program": "our DFT code", "known_error": "In our tests on over 100 crystals, our DFT code's and VASP's mean charges of an element differed by 0.01 e in the median, and by about 0.3 e at most, in perchlorates, where our DFT code's match a calculation with all the electrons."}, "notes": ["Sites are numbered by element in the order of the structure's list, and are given only where an element's atoms differ by 0.05 e or more.", "A Bader charge is not an oxidation state: in a salt it's usually smaller, and in an alloy it also counts how the atoms share the space.", "Our own script averages the atoms' charges, and gives any maximum of the density on a bond between two like atoms of a non-metal or metalloid to those atoms.", "Electrons between the atoms, as in an electride, count as an atom's unless the density has a maximum there.", "The remaining notes are on the crystal's structure and ground state.", "r²SCAN puts the magnetic metals Cr, Fe and Co too low in energy beside many of their compounds, so one that has been made can seem unstable, most of all where that element is among its competing phases.", "r²SCAN can give a metal moments that are too large, or that the real one lacks, and can choose the wrong order."], "caution": "The crystal's structure or ground state is in some doubt; see the notes after the results.", "values": {"mean_charges_e": {"Fe": 0.85, "Pd": -0.28, "In": 0.84}, "charges_of_unlike_sites_e": {"Pd1": -0.22, "Pd2": -0.29, "Pd3": -0.3, "Pd4": -0.28, "Pd5": -0.28}, "mean_basin_volumes_Å3": {"Fe": 10.8, "Pd": 16.2, "In": 14.6}}, "structure": {"cell": {"a": 3.977, "c": 15.768}, "sites": [["Fe", "1a", 0, 0, 0], ["Pd", "1c", 0.5, 0.5, 0], ["Pd", "1d", 0.5, 0.5, 0.5], ["Pd", "2h", 0.5, 0.5, 0.2435], ["Pd", "4i", 0, 0.5, 0.1159], ["Pd", "4i", 0, 0.5, 0.3719], ["In", "1b", 0, 0, 0.5], ["In", "2g", 0, 0, 0.2454]], "relaxed_in": "r²SCAN", "starting_structure": "a calculated one from the Alexandria database"}, "ground_state": {"method": "r²SCAN", "program": "our DFT code", "energy_above_hull_meV_per_atom": 24, "magnetic_order": "antiferromagnetic", "kind_of_order_is_decided_in_this_method": false}, "notes_on_the_results": {"notes": ["The remaining notes are on the crystal's structure and ground state.", "The magnetic order is undecided, since the lowest states are too close to rank with confidence."]}, "run_times": {"this_property": ["Our DFT code, r²SCAN single point with Bader charges (32 atoms, 576 k-points, spin-polarised): 4.5 min on 16 vCPUs (AMD EPYC)."]}}